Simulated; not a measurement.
{"formula": "Mn3GaC", "space_group": "Pm-3m", "property": "electric field gradients and quadrupole couplings", "method": {"name": "r²SCAN", "program": "dft", "known_error": "In our tests on 74 crystals, none a known magnet or with a U, 83 quadrupole couplings lay typically 10% from the measured ones, but small ones can be far off, and in four salts with nearly degenerate d orbitals Fe's Mössbauer splittings were mostly 1.6 to 3 times too large."}, "notes": ["The gradients are for atoms at rest. Vzz is the tensor's principal value of largest size. A coupling is the size of eQVzz/h, for the isotope's tabulated quadrupole moment Q (Stone, IAEA, INDC(NDS)-0833, 2021).", "The remaining notes are on the crystal's structure and ground state.", "A non-collinear magnetic order, of which none was calculated, may be lower.", "r²SCAN can give a metal moments that are too large, or that the real one lacks, and can choose the wrong order.", "r²SCAN's large moments on Mn made several metals' volumes over 5% too large in our tests."], "caution": "Some of these results are doubtful; see the notes after them.", "structure": {"cell": {"a": 3.978}, "sites": [["Mn", "3c", 0, 0.5, 0.5], ["Ga", "1a", 0, 0, 0], ["C", "1b", 0.5, 0.5, 0.5]], "relaxed_in": "r²SCAN", "starting_structure": "a measured one from the Crystallography Open Database"}, "values": {"sites": {"Mn": {"Vzz_1e21_V_per_m2": -11.9, "asymmetry": 0.0, "Vzz_axis": "along ⟨100⟩ (towards a neighbouring C)", "isotope": "55Mn", "quadrupole_coupling_size_MHz": 94.7, "highest_NQR_line_MHz": 28.4}, "Ga": {"Vzz_1e21_V_per_m2": 1.44, "asymmetry": 0.0, "isotope": "69Ga", "quadrupole_coupling_size_MHz": 5.95, "highest_NQR_line_MHz": 2.98}, "C": {"Vzz_1e21_V_per_m2": -0.52, "asymmetry": 0.0}}}, "ground_state": {"method": "r²SCAN", "program": "dft", "energy_above_hull_meV_per_atom": 0, "magnetic_order": "antiferromagnetic"}, "notes_on_the_results": {"notes": ["By Löwdin's projections, Mn's d orbitals hold 5.66 electrons, and dxy + dx²−y² − (dxz + dyz)/2 − dz² is −0.01, with z along the axis of Vzz. These counts move charge from anions to cations, so they compare only between sites with like neighbours, and to about 0.03 electron. A positive imbalance makes Vzz more positive, but uneven p orbitals, which aren't counted, often outweigh it.", "At Ga and C, a coarser mesh of k-points may change the gradient by up to a quarter, or by 0.04 × 10²¹ V/m² where it is small.", "The gradients are those of the magnetic state, whose order, uneven filling of the orbitals or slight distortion can give a site a gradient or an asymmetry that the structure's symmetry forbids. Where it makes a site's atoms differ, the largest is given. Vzz runs from −11.9 to −10.4 at Mn. An NQR line leaves out the hyperfine field of that order, which would split it.", "The remaining notes are on the crystal's structure and ground state.", "Its volume ends 6% larger than in the measured structure from which it began, which is beyond the usual error.", "In its magnetic order, a distortion strains the crystal by up to 1.9% and shifts atoms by up to 0.03 Å, which is averaged out in the structure that is given."]}, "run_times": {"this_property": ["r²SCAN single point with electric field gradients, 2 runs (10 atoms, spin-polarised): 21 s (1,440 k-points) and 29 s (3,150 k-points) on 16 vCPUs (AMD EPYC).", "r²SCAN single point (10 atoms, 1,024 k-points, spin-polarised): 52 s on 16 vCPUs (Intel Xeon).", "Together these used 27 vCPU-minutes."]}}